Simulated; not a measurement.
{"film": "HfN", "face": "HfN(100)", "precursor": "Hf(CH3)2Cp2", "co_reactants": ["H2", "NH3"], "abbreviations": {"CpH": "cyclopentadiene, C5H6", "Cp": "cyclopentadienyl, C5H5"}, "about": "A calculated cycle of thermal atomic layer deposition (ALD), in growth on one face of the film itself, so it says nothing of nucleation on another material. Its values are calculated, and use a measurement only where they say so. The precursor and the process may never have been tried, and volatility wasn't calculated. * marks an adsorbed species, (g) a gas and (s) a solid. Formulas show which atoms are joined, and no multiple bonds.", "caveat": "In rev-vdW-DF2's tests of this slab with Cl, CO and an adatom, a finer k-mesh than the energies' moved an energy of adsorption by up to 0.02 eV (1.1%), a wider cell (where the site was the same) by 0.01 eV (0.6%), and more held layers by 0.07 eV (3.0%), where the percentages are of those energies' mean size. Its low work function can bring the program's warning of density in the vacuum, but 7.5 Å more vacuum moved the energies of NH₃, NH₂ and Br by at most 0.001 eV (0.1% of their binding). Vibrations are taken on a rigid slab, so by the reduced mass the stretch of a bond to one of its N, other than H's, can be a quarter or more too low.", "series": ["Thermal ALD on HfN(100) with H2 and then NH3, in which the metal's precursor changes", "Thermal ALD on HfN(100) from Hf(CH3)2Cp2, in which the co-reactant changes", "Thermal ALD from Hf(CH3)2Cp2 and H2 and then NH3, in which the film or its face changes"], "conditions": "Hf(CH3)2Cp2 at 10 Pa for 2 s, then H2 at 100 Pa for 10 s, then NH3 at 100 Pa for 10 s, each followed by 5 s in vacuum.", "method": {"slab": "The slab was cut from the crystal at rev-vdW-DF2's lattice (a = 4.529 Å), and is 6.9 Å thick, with its lowest 50% of atoms held and Hf and N outermost. In rev-vdW-DF2 it had the lowest surface energy of 6 endings with the film's own formula, of 6 low-index faces that aren't polar, each in its smallest cell.", "dft": "Plane-wave PAW DFT in our DFT code. Each adsorbed fragment and each step was calculated alone on a slab about 11 to 14 Å wide. Learned potentials proposed poses and paths, and rev-vdW-DF2 gave the structures and the adsorbates' harmonic vibrations. r²SCAN+rVV10, optB88-vdW and RPBE are single points on those. optB88-vdW is close kin to rev-vdW-DF2, so their agreement shows little. RPBE has no dispersion, and can leave a molecule unbound on those structures, which acts as a false barrier to its landing, so its kinetics means little for bulky precursors.", "network": "The steps were listed by rule: the loss of each ligand, the scissions of small fragments, chosen transfers of H and of ligands, and the ways to volatile products. A step outside that list may be faster. A metal complex or silane that any of our cycles doses is taken only in the pose in which it lands, even where a step makes it on the face. Some have a form that is lower by 0.2 to about 2 eV, so such a step can be far too slow. A larger ligand breaks down only by the one or two routes that a rough search with the learned potential PET-MAD found easiest, and takes H in one order. That choice matters: for one Ru precursor, adding other cycles' carbon fragments cut the growth 7 to 600 times, and the precursor's own deposition thousands of times. On a nitride the metal can also take one NH3, or a fragment of it, which may have fewer H as ligands leave. It keeps that while its other ligands leave in one assumed order. The metal and its N then join a nitride as at a kink, bare or with one adsorbed O, or in the further run with one halogen, and nitrides can grow in every run. No N bridges two adsorbed metal atoms, and the slab's own N can be bonded to, but leaves only by way of the solid. An amine or a hydrazine gives the metal N only by breaking on the face. For crowding, species with only N, H and the metal count as a co-reactant's, whichever reactant brought their N.", "rates": "Harmonic transition-state theory, on the adsorbates' own modes less a saddle's lowest, with those under 50 cm⁻¹ raised to that, and ideal gases with their full entropy. There's no tunnelling, and equivalent paths count once. Diffusion and a molecule's landing in its adsorbed state are assumed to have no barrier. An atom joins or leaves a solid, with no barrier, as a bare adatom. On a flat face a lone one usually lies well above the solid, so the last ligand may leave more easily at a real step or island. A metal atom can also do so with one of the face's O, as at a kink, and in a further run with one halogen. Either can give etching, which may or may not be real. Where DFT's layers of a compound film's own elements, or of Al or Zn, gather into islands, atoms also pass straight between those and the solids, which can speed etching as well as growth, though a step's values are a lone adatom's. Other atoms first have to leave theirs.", "simulation": "Our own mean-field rate equations, with 15 sites a nm² and nothing fitted to measurements, ran from the clean face for up to 100 cycles. Residues can go on building up for thousands, so even a growth that isn't marked as still changing may later fall, or stop. By-products never return, one with a metal, Si or B but no C or H leaves no faster than its vapour pressure in that functional allows (where it isn't also a reactant, and the calculated solids and 100 Pa of O2 can make it up; RPBE's is often many powers of ten above the others', and can give false etching), and the face keeps its structure. In a cycle, residues stay on top and block the face, and a solid that their chemical potentials favour is only noted. The precursor was also run by itself, on the steps that all its cycles on this face share, and once more with its metal's carbides, nitrides, oxides and phosphides free to grow and one atomic layer of the film within reach. Any carbon of its own can also become graphite, with no barrier, in a third such run, and in no other. In those three its own O, and its N except on a nitride, are crowded as its other fragments are. No other solid has a surface of its own, so the model can miss the growth of an oxide that ends a real window. The cycles ended sooner only where they repeated exactly, or were very slow to integrate. Any others are marked as still changing if their deposit varied by over 5% plus 0.005 atoms a nm² in the last 30, unless they swing. A swing's mean can depend on the time steps. The metal and each calculated compound of the film's two elements can grow, with no barrier to nucleation or to mixing, though a bare metal atom reaches a compound only through its pure solid, and one atomic layer of the earlier film can react in each cycle, or in the whole of a reactant's run by itself. Many windows rest on that depth. Bare foreign adatoms that are under 1e-20 a site name no solid, unless the face also holds islands of them, or bare carbon chains.", "crowding": "A fragment's binding weakens as in DFT's layers of it, or of one with the same two or more atoms other than H, and steeply beyond the densest, which a small cell can make too sharp for a large ligand. Any other, and NH3, is raised by the layer's spreading pressure times its van der Waals footprint, and if it's volatile by at most its binding. Any attraction in DFT's layers is left out, unless single atoms gather into islands. A gas with a calculated vapour pressure counts as volatile above 1e-4 Pa, a sharp switch that can itself start or stop the growth. Only this cycle's own layers lend their curves, so another cycle on this face may crowd the same fragment differently. A molecule that may lie on top of the layer takes almost no room, so one that evaporates slowly can pile up past a layer. A metal complex's saddle is raised as its reactants are, and any other by the mean of its two sides. There are no hydrogen bonds between unlike species, so NH3 and H2O are hindered too much. In 5678 of our rev-vdW-DF2 calculations of a fragment or a saddle in a layer of another, made after this rule was chosen, the mean rise was 0.52 eV, and 0.80 eV by this rule, whose mean error was 0.50 eV (77% of the rises' mean size). 40% of those layers were of O, CO, Cl or F, and 75% on pure metals. A full layer can jam, since a step's products need their whole size in it, which can give a false lack of growth. Growth can be very sensitive to those sizes: making one residue 7% smaller cut one cycle's a hundredfold, and giving fragments that differ only in H their own sizes, in place of one, moved some onsets by over 200 K, in several functionals alike. The model also assumes that H crowds only H, that bare metal atoms crowd only each other, that a co-reactant's own O, N, halogen, Si, B, Al or Zn species crowd only each other (but for O beside a halide or oxide precursor), and that all the rest crowd each other. In DFT's layers those groups do crowd each other. The assumption stands in for a real layer's defects and for reactions on top of it, so the groups' amounts can add up to more than a real face holds. One further run has a single group. Where a layer was calculated in two cells, and its lone fragment binds more strongly in the wider one than in the narrower, that gain is left out, as is any smaller repulsion."}, "checks_against_measurements": ["This model missed our pass mark against published processes (70% of each outcome right, and temperatures within 50 K, better than guessing their median and 75% in order). So did an earlier version, whose cases guided its changes. It ran at its own doses, on flat faces, and is fitted to no case, but wasn't built blind to any. Growth counted, self-limited or not, at any temperature that the paper tried, unless one foreign solid stayed favoured. The figures are rev-vdW-DF2's. Its new cases are too few for a pass. Of 6 processes that grew the metal, it grew it in 3, but all of those are just old cases with one more dose. In 6 that grew an oxide or a nitride, it grew no metal, but nothing else either. For 7 precursors, its temperatures of decomposition were a mean 219 K from the published ones (42% of the absolute temperature; +162 K with its sign), or 120 K (23%; +40 K) if their carbon can become graphite, against 85 K for guessing their median. Many of the published ones are only upper bounds, and one is disputed. On the old cases, which are no test of the changes, it grew the metal in 19 of the 24 that did (RPBE in 4, and rev-vdW-DF2 in 2 if every adsorbate crowds every other), and wrongly in 3 of the 11 that didn't. It was off by 78 K (16%; +58 K) in 18 lowest reported temperatures of growth, against 47 K for guessing, and by 267 K (50%; +255 K) in 8 of decomposition, or 126 K (24%; +37 K) with graphite, against 86 K. Temperatures outside 50 to 650 °C count as those ends, and without graphite 9 of the 15 precursors didn't decompose below 650 °C. Most of the processes that grew the metal burn the ligands of Ru, Rh or Ir, and none confirms the model's growth from a chloride, or of a silicide or an aluminide.", "The model also missed our pass mark on published processes for Co, Cu, Ni, Pt, W and four nitrides, with no silicide or aluminide among them. They were listed beforehand, but the model was then changed after runs on closely related cycles, and a few weren't calculated. In rev-vdW-DF2 it grew the metal in 13 of 15 that did (7 if every adsorbate crowds every other, and 4 in RPBE), though two of those were only a Cu precursor's own decomposition. The count stayed at 13 until more of nitrogen's steps were added, which made it 14, but that came after these results had been seen, so the gain is no test. It grew the metal in just 2 of 12 more that had been set aside as poorer tests. It grew a conducting nitride in 2 of 10 that did, and only from 450 °C. Of 28 that gave an oxide, another nitride or nothing, it wrongly grew the conductor in 11 (4 with that crowding), and nothing in 14. With O₂ or O₃ as the only co-reactant, all 12 processes of Co, Cu, Ni and W really gave oxides, but it gave the metal in 7. It was off by a mean 122 K (23% of the absolute temperature; +89 K with its sign) in 11 lowest reported temperatures of growth, most of all on the nitrides, against 79 K for guessing their median. In 11 temperatures of decomposition, many only bounds and none on Cu or Ni, it was off by 264 K (51%; +264 K), or 135 K (26%; +84 K) with graphite, against 66 K. Those figures count as 650 °C the 2 that didn't grow below that, and the 7 that didn't decompose (1 with graphite).", "Against the tabulated enthalpies of 26 whole reactions of 12 precursors (halides, carbonyls and RuO₄), for each molecule of precursor, the mean absolute error was 1.57 eV (47% of the mean size) in rev-vdW-DF2, 1.59 (47%) in r²SCAN+rVV10, 1.94 (57%) in optB88-vdW and 1.76 (52%) in RPBE. Every one was too far uphill in every method, so the methods' spread doesn't show this error. VASP repeated three of them in all but RPBE, and was a further 0.05 to 0.36 eV uphill (2% to 13% of the error). In rev-vdW-DF2, 93 differences between them of over 0.3 eV (5.1 on average) were 15% off, and 95% had the right sign. So rev-vdW-DF2 missed our pass mark (0.5 eV and 15%). For 3 that burn two precursors' ligands, the mean absolute error was 5.53 eV (8.9% of the mean size) in rev-vdW-DF2, 4.46 (7.1%) in r²SCAN+rVV10, 5.67 (9.1%) in optB88-vdW and 4.88 (7.8%) in RPBE. So rev-vdW-DF2 missed our pass mark (the same).", "Against 15 barriers of small molecules on Ru, Rh, Ir and NiAl, derived from measurements (three are those of functionals that match molecular beams, one of them RPBE), the mean absolute error was 0.41 eV (46% of the mean size) in rev-vdW-DF2, 0.50 (55%) in r²SCAN+rVV10, 0.35 (39%) in optB88-vdW and 0.16 (18%) in RPBE. On average rev-vdW-DF2 put the 7 from the gas 0.56 eV (77%) too low, the 5 splittings on the surface 0.29 eV (31%) too low and the 3 recombinations 0.28 eV (22%) too high. In rev-vdW-DF2, 29 differences between them of over 0.2 eV (0.87 on average) were 58% off, and 86% had the right sign. So rev-vdW-DF2 missed our pass mark (0.2 eV and 25%, with differences under 50% off and 85% right in sign). RPBE met it. Trends between faces are barely tested. No measured case had a halogen, a precursor or a large ligand, or was on Mo or a silicide.", "Against 9 binding energies of H, O and small molecules on Ru, Rh and Ir, derived from measurements, the mean absolute error was 0.33 eV (29% of the mean size) in rev-vdW-DF2, 0.49 (43%) in r²SCAN+rVV10, 0.33 (29%) in optB88-vdW and 0.29 (25%) in RPBE. In rev-vdW-DF2, all of them were too strong. RPBE's error is mostly that of NH₃ and two alkanes, which it binds too weakly or not at all. In rev-vdW-DF2, 7 differences between them of over 0.2 eV (0.61 on average) were 25% off, and 100% had the right sign. So rev-vdW-DF2 missed our pass mark (0.2 eV and 25%, with differences under 50% off and 85% right in sign). Trends between faces are barely tested. No measured case had a halogen, a precursor or a large ligand, or was on Mo or a compound."], "this_network": {"fragments": 73, "steps": {"with a saddle": 121, "with no saddle on their lowest proposed path": 2, "with an estimated top": 8}, "layers": 14}, "how_steps_are_given": "Each functional's list is the reaction energy and the barrier (electronic, in eV), and log10 of the rate constant per second at 200, 300 and 400 °C. All are for the bare face, and count from reactants that lie apart, so crowding changes them. A rate is the constant times each reactant's coverage, and a landing's is for one site at its dose's pressure. The bonds and the prefactor are rev-vdW-DF2's, and the prefactor goes with the electronic barrier at 300 °C. The lists of fastest steps rank only scissions, chosen transfers and desorption, and not additions or most other reverse steps, which may be faster.", "cycle": {"simulation": "rev-vdW-DF2's at 525 °C", "outcome": "self-limited growth, off the film's composition, with solid C favoured", "its last cycle's balance for each Hf atom, to two figures, without traces but with side reactions, which an endless supply of gas can make huge": "Hf(CH3)2Cp2(g) + 15000 NH3(g) → 0.32 Hf3N4(s) + 0.03 HfN(s) + 1.8 CpH(g) + 0.3 C2H4(g) + 0.75 C2H2(g) + 0.14 HCN(g) + 22000 H2(g) + 7300 N2(g) + 0.4 CH3(g) + 0.47 CH4(g)", "route": "One closed route along that cycle's net flows, for one unit of Hf3N4. Others run beside it, so its net reaction needn't be the balance. On balance this route takes up no H2.", "net": {"reaction": "3 Hf(CH3)2Cp2(g) + 4 NH3(g) → Hf3N4(s) + 6 CpH(g) + 3 C2H2(g) + 9 H2(g)", "electronic energy, and free energy at 200, 300 and 400 °C with each gas at 1 bar, in eV": {"rev-vdW-DF2": [8.04, -0.74, -2.13, -3.52], "r²SCAN+rVV10": [9.51, 0.73, -0.66, -2.05], "optB88-vdW": [7.67, -1.11, -2.5, -3.89], "RPBE": [8.68, -0.1, -1.48, -2.87]}, "agreement": "The functionals agree on the sign at 300 °C, where they differ by up to 1.84 eV, or 109% of its mean size."}, "doses": [{"dose": "Hf(CH3)2Cp2", "sum": "3 Hf3N4(s) + 3 Hf(CH3)2Cp2(g) → 12 HfN(s) + 6 cyclo[CCHCHCHCH]* + 3 C2H2(g) + 9 H2(g)", "steps": [{"step": "Hf(CH3)2Cp2(g) → Hf(CH3)2Cp2*", "times": "3", "rev-vdW-DF2": [-1.07, 0.0, 3.6, 3.6, 3.6], "r²SCAN+rVV10": [-1.33, 0.0, 3.6, 3.6, 3.6], "optB88-vdW": [-1.24, 0.0, 3.6, 3.6, 3.6], "RPBE": [0.2, 0.2, -3.5, -2.9, -2.5]}, {"step": "Hf(CH3)2Cp2* → Hf(cyclo[CCHCHCHCH])(CH3)2(Cp)* + H*", "times": "3", "rev-vdW-DF2": [-1.73, 0.67, 5.8, 6.7, 7.4], "r²SCAN+rVV10": [-2.3, 0.46, 8.0, 8.6, 9.0], "optB88-vdW": [-1.91, 0.63, 6.2, 7.1, 7.7], "RPBE": [-0.59, 0.96, 2.7, 4.1, 5.2], "bonds_at_the_saddle": "C–H 1.32 Å", "log10_prefactor": 12.6}, {"step": "Hf(cyclo[CCHCHCHCH])(CH3)2(Cp)* → Hf(CH3)2(Cp)* + cyclo[CCHCHCHCH]*", "times": "3", "rev-vdW-DF2": [0.36, 2.39, -12.5, -8.1, -5.0], "r²SCAN+rVV10": [0.31, 2.56, -14.3, -9.5, -6.2], "optB88-vdW": [0.35, 2.37, -12.3, -7.9, -4.8], "RPBE": [0.12, 1.93, -7.6, -4.0, -1.5], "bonds_at_the_saddle": "Hf–C 2.46 Å", "log10_prefactor": 13.0}, {"step": "Hf(CH3)2(Cp)* → Hf(CH3)(Cp)* + CH3*", "times": "3", "rev-vdW-DF2": [0.25, 0.74, 5.0, 6.3, 7.2], "r²SCAN+rVV10": [0.11, 0.67, 5.6, 6.8, 7.7], "optB88-vdW": [0.16, 0.66, 5.8, 7.0, 7.8], "RPBE": [-0.03, 0.72, 5.1, 6.4, 7.3], "bonds_at_the_saddle": "Hf–C 3.45 Å", "log10_prefactor": 12.8}, {"step": "Hf(CH3)(Cp)* → Hf(Cp)* + CH3*", "times": "3", "rev-vdW-DF2": [0.84, 1.29, -1.1, 1.3, 3.0], "r²SCAN+rVV10": [0.7, 1.21, -0.3, 2.0, 3.6], "optB88-vdW": [0.73, 1.21, -0.3, 2.0, 3.6], "RPBE": [0.21, 0.94, 2.6, 4.4, 5.7], "bonds_at_the_saddle": "Hf–C 3.87 Å", "log10_prefactor": 12.7}, {"step": "Hf(Cp)* → Hf(cyclo[CCHCHCHCH])* + H*", "times": "3", "rev-vdW-DF2": [-0.05, 1.2, 1.4, 3.3, 4.7], "r²SCAN+rVV10": [-0.31, 1.16, 1.8, 3.6, 4.9], "optB88-vdW": [-0.17, 1.21, 1.3, 3.2, 4.6], "RPBE": [0.17, 1.58, -2.7, -0.1, 1.8], "bonds_at_the_saddle": "C–H 1.62 Å", "log10_prefactor": 13.8}, {"step": "Hf(cyclo[CCHCHCHCH])* → Hf* + cyclo[CCHCHCHCH]*", "times": "3", "note": "Its top is the highest of several saddles.", "rev-vdW-DF2": [1.5, 1.96, -7.5, -4.0, -1.5], "r²SCAN+rVV10": [1.47, 1.97, -7.6, -4.1, -1.6], "optB88-vdW": [1.38, 1.86, -6.5, -3.1, -0.8], "RPBE": [1.81, 2.41, -12.3, -7.9, -4.8], "bonds_at_the_saddle": "Hf–C 4.13 Å", "log10_prefactor": 13.2}, {"step": "CH3* → CH2* + H*", "times": "6", "rev-vdW-DF2": [0.74, 1.55, -3.0, -0.3, 1.5], "r²SCAN+rVV10": [0.5, 1.54, -2.9, -0.3, 1.6], "optB88-vdW": [0.63, 1.49, -2.4, 0.1, 1.9], "RPBE": [0.82, 1.69, -4.5, -1.6, 0.5], "bonds_at_the_saddle": "C–H 1.92 Å", "log10_prefactor": 13.3}, {"step": "CH2* → CH* + H*", "times": "3", "rev-vdW-DF2": [0.66, 1.59, -3.2, -0.4, 1.5], "r²SCAN+rVV10": [0.66, 1.83, -5.8, -2.6, -0.3], "optB88-vdW": [0.7, 1.73, -4.7, -1.6, 0.5], "RPBE": [0.8, 1.83, -5.8, -2.5, -0.2], "bonds_at_the_saddle": "C–H 1.71 Å", "log10_prefactor": 13.5}, {"step": "CH* → C* + H*", "times": "3", "rev-vdW-DF2": [0.18, 1.24, 1.9, 3.9, 5.4], "r²SCAN+rVV10": [-0.04, 1.26, 1.7, 3.8, 5.3], "optB88-vdW": [0.05, 1.2, 2.3, 4.3, 5.7], "RPBE": [0.05, 1.25, 1.8, 3.9, 5.4], "bonds_at_the_saddle": "C–H 1.86 Å", "log10_prefactor": 14.9}, {"step": "CH2* + C* → CH2C*", "times": "3", "rev-vdW-DF2": [-0.68, 0.89, 3.3, 4.9, 6.1], "r²SCAN+rVV10": [-0.47, 1.08, 1.3, 3.3, 4.7], "optB88-vdW": [-0.65, 0.93, 2.8, 4.6, 5.8], "RPBE": [-0.71, 0.93, 2.9, 4.6, 5.8], "bonds_at_the_saddle": "C–C 2.41 Å", "log10_prefactor": 12.8}, {"step": "CH2C* → CHC* + H*", "times": "3", "rev-vdW-DF2": [-0.29, 0.34, 10.4, 11.0, 11.3], "r²SCAN+rVV10": [-0.43, 0.34, 10.5, 11.0, 11.3], "optB88-vdW": [-0.42, 0.29, 11.0, 11.5, 11.7], "RPBE": [-0.42, 0.29, 11.1, 11.5, 11.8], "bonds_at_the_saddle": "C–H 1.73 Å", "log10_prefactor": 14.0}, {"step": "CHC* + H* → C2H2*", "times": "3", "rev-vdW-DF2": [-0.04, 0.88, 3.6, 5.2, 6.3], "r²SCAN+rVV10": [0.08, 1.04, 2.0, 3.9, 5.2], "optB88-vdW": [0.02, 0.99, 2.5, 4.3, 5.5], "RPBE": [-0.09, 1.02, 2.1, 4.0, 5.3], "bonds_at_the_saddle": "C–H 1.63 Å", "log10_prefactor": 13.0}, {"step": "C2H2* → C2H2(g)", "times": "3", "rev-vdW-DF2": [1.79, 1.79, -2.4, 0.9, 3.1], "r²SCAN+rVV10": [2.25, 2.25, -7.3, -3.2, -0.3], "optB88-vdW": [1.96, 1.96, -4.2, -0.6, 1.9], "RPBE": [1.44, 1.44, 1.3, 3.9, 5.7], "log10_prefactor": 16.6}, {"step": "2 H* → H2*", "times": "9", "rev-vdW-DF2": [0.57, 1.15, 0.9, 3.0, 4.5], "r²SCAN+rVV10": [0.92, 1.37, -1.5, 1.1, 2.9], "optB88-vdW": [0.73, 1.28, -0.5, 1.8, 3.5], "RPBE": [0.76, 1.35, -1.2, 1.3, 3.0], "bonds_at_the_saddle": "H–H 1.17 Å", "log10_prefactor": 13.1}, {"step": "H2* → H2(g)", "times": "9", "rev-vdW-DF2": [0.15, 0.15, 12.4, 12.5, 12.6], "r²SCAN+rVV10": [0.22, 0.22, 11.7, 11.9, 12.1], "optB88-vdW": [0.16, 0.16, 12.3, 12.5, 12.5], "RPBE": [-0.05, 0.0, 13.0, 13.1, 13.1], "log10_prefactor": 13.9}, {"step": "Hf* → Hf(s)", "times": "3", "reaction_energy_eV": {"rev-vdW-DF2": -2.29, "r²SCAN+rVV10": -2.27, "optB88-vdW": -2.17, "RPBE": -2.42}}, {"step": "Hf3N4(s) → 3 HfN(s) + N*", "times": "4", "reaction_energy_eV": {"rev-vdW-DF2": 1.29, "r²SCAN+rVV10": 1.35, "optB88-vdW": 1.24, "RPBE": 0.97}}, {"step": "3/4 Hf(s) + N* → 1/4 Hf3N4(s)", "times": "4", "reaction_energy_eV": {"rev-vdW-DF2": -3.38, "r²SCAN+rVV10": -3.3, "optB88-vdW": -3.26, "RPBE": -2.89}}]}, {"dose": "H2", "sum": "6 cyclo[CCHCHCHCH]* + 6 H2(g) → 6 CpH(g)", "steps": [{"step": "H2(g) → H2*", "times": "6", "rev-vdW-DF2": [-0.15, 0.0, 5.8, 5.7, 5.7], "r²SCAN+rVV10": [-0.22, 0.0, 5.8, 5.7, 5.7], "optB88-vdW": [-0.16, 0.0, 5.8, 5.7, 5.7], "RPBE": [0.05, 0.05, 4.2, 4.5, 4.7]}, {"step": "H2* → 2 H*", "times": "6", "rev-vdW-DF2": [-0.57, 0.58, 6.6, 7.4, 8.0], "r²SCAN+rVV10": [-0.92, 0.45, 7.9, 8.6, 9.0], "optB88-vdW": [-0.73, 0.55, 6.9, 7.7, 8.2], "RPBE": [-0.76, 0.58, 6.5, 7.4, 8.0], "bonds_at_the_saddle": "H–H 1.17 Å", "log10_prefactor": 12.5}, {"step": "cyclo[CCHCHCHCH]* + H* → (Cp)*", "times": "6", "rev-vdW-DF2": [-0.37, 1.23, -0.8, 1.6, 3.2], "r²SCAN+rVV10": [-0.07, 1.41, -2.7, 0.0, 1.9], "optB88-vdW": [-0.23, 1.33, -1.8, 0.7, 2.5], "RPBE": [-0.3, 1.27, -1.2, 1.2, 2.9], "bonds_at_the_saddle": "C–H 1.68 Å", "log10_prefactor": 12.4}, {"step": "(Cp)* + H* → CpH*", "times": "6", "rev-vdW-DF2": [0.61, 1.42, -2.8, -0.2, 1.7], "r²SCAN+rVV10": [0.62, 1.52, -3.9, -1.1, 0.9], "optB88-vdW": [0.63, 1.44, -3.0, -0.4, 1.5], "RPBE": [0.65, 1.5, -3.7, -0.9, 1.0], "bonds_at_the_saddle": "C–H 1.68 Å", "log10_prefactor": 12.3}, {"step": "CpH* → CpH(g)", "times": "6", "rev-vdW-DF2": [1.72, 1.72, -0.3, 2.8, 5.0], "r²SCAN+rVV10": [2.26, 2.26, -6.1, -1.9, 1.0], "optB88-vdW": [1.93, 1.93, -2.5, 1.0, 3.5], "RPBE": [0.63, 0.63, 11.4, 12.5, 13.1], "log10_prefactor": 18.0}]}, {"dose": "NH3", "sum": "12 HfN(s) + 4 NH3(g) → 4 Hf3N4(s) + 6 H2(g)", "steps": [{"step": "NH3(g) → NH3*", "times": "4", "rev-vdW-DF2": [-1.07, 0.0, 5.3, 5.2, 5.2], "r²SCAN+rVV10": [-1.17, 0.0, 5.3, 5.2, 5.2], "optB88-vdW": [-1.11, 0.0, 5.3, 5.2, 5.2], "RPBE": [-0.59, 0.0, 5.3, 5.2, 5.2]}, {"step": "NH3* → NH2* + H*", "times": "4", "rev-vdW-DF2": [-0.43, 1.02, 2.7, 4.3, 5.4], "r²SCAN+rVV10": [-0.74, 0.99, 3.0, 4.5, 5.6], "optB88-vdW": [-0.59, 1.06, 2.3, 4.0, 5.2], "RPBE": [-0.46, 1.06, 2.2, 3.9, 5.1], "bonds_at_the_saddle": "N–H 1.46 Å", "log10_prefactor": 13.3}, {"step": "NH2* → NH* + H*", "times": "8", "rev-vdW-DF2": [0.66, 1.87, -4.5, -1.3, 0.9], "r²SCAN+rVV10": [0.42, 1.88, -4.6, -1.5, 0.8], "optB88-vdW": [0.47, 1.81, -3.8, -0.8, 1.4], "RPBE": [0.33, 1.72, -2.9, 0.0, 2.0], "bonds_at_the_saddle": "N–H 1.61 Å", "log10_prefactor": 15.1}, {"step": "2 NH* → NH2* + N*", "times": "4", "rev-vdW-DF2": [0.31, 0.72, 5.0, 6.1, 6.9], "r²SCAN+rVV10": [0.36, 0.76, 4.6, 5.8, 6.7], "optB88-vdW": [0.39, 0.82, 3.9, 5.3, 6.2], "RPBE": [0.72, 1.11, 0.9, 2.7, 4.0], "bonds_at_the_saddle": "N–H 1.33 Å, N–H 1.31 Å", "log10_prefactor": 12.5}, {"step": "3 HfN(s) + N* → Hf3N4(s)", "times": "4", "reaction_energy_eV": {"rev-vdW-DF2": -1.29, "r²SCAN+rVV10": -1.35, "optB88-vdW": -1.24, "RPBE": -0.97}}, {"step": "2 H* → H2*", "times": "6", "values": "as above"}, {"step": "H2* → H2(g)", "times": "6", "values": "as above"}]}]}, "competing_reactions": {"fastest_steps_of_each_reactant_and_ligand": {"Hf(CH3)2Cp2*": [{"step": "Hf(CH3)2Cp2* → Hf(CH3)2Cp2(g)", "rev-vdW-DF2": [1.07, 1.07, 6.6, 8.5, 9.7], "r²SCAN+rVV10": [1.33, 1.33, 3.9, 6.2, 7.8], "optB88-vdW": [1.24, 1.24, 4.8, 7.0, 8.5], "RPBE": [-0.2, 0.0, 13.0, 13.1, 13.1], "log10_prefactor": 17.9}, {"step": "Hf(CH3)2Cp2* → Hf(cyclo[CCHCHCHCH])(CH3)2(Cp)* + H*", "values": "as above"}, {"step": "Hf(CH3)2Cp2* → Hf(CH3)Cp2* + CH3*", "rev-vdW-DF2": [0.74, 4.5, 5.8, 6.7], "r²SCAN+rVV10": [-1.09, 0.6, 6.0, 7.0, 7.7], "optB88-vdW": [-0.81, 0.66, 5.3, 6.4, 7.2], "RPBE": [0.09, 1.13, 0.3, 2.3, 3.7], "bonds_at_the_saddle": "Hf–C 3.04 Å", "log10_prefactor": 12.3}], "H2*": [{"step": "H2* → H2(g)", "values": "as above"}, {"step": "H2* → 2 H*", "values": "as above"}], "NH3*": [{"step": "NH3* + NH* → 2 NH2*", "rev-vdW-DF2": [-1.08, 0.0, 13.0, 13.1, 13.1], "r²SCAN+rVV10": [-1.15, 0.0, 13.0, 13.1, 13.1], "optB88-vdW": [-1.06, 0.0, 13.0, 13.1, 13.1], "RPBE": [-0.8, 0.0, 13.0, 13.1, 13.1], "bonds_at_the_saddle": "N–H 1.41 Å, N–H 1.25 Å", "log10_prefactor": 13.1}, {"step": "NH3* + N* → NH2* + NH*", "rev-vdW-DF2": [-1.4, 0.0, 13.0, 13.1, 13.1], "r²SCAN+rVV10": [-1.51, 0.0, 13.0, 13.1, 13.1], "optB88-vdW": [-1.45, 0.0, 13.0, 13.1, 13.1], "RPBE": [-1.52, 0.0, 13.0, 13.1, 13.1], "bonds_at_the_saddle": "N–H 1.44 Å, N–H 1.26 Å", "log10_prefactor": 13.1}, {"step": "NH3* → NH3(g)", "rev-vdW-DF2": [1.07, 1.07, 4.5, 6.3, 7.5], "r²SCAN+rVV10": [1.17, 1.17, 3.4, 5.4, 6.7], "optB88-vdW": [1.11, 1.11, 4.1, 5.9, 7.2], "RPBE": [0.59, 0.59, 9.6, 10.5, 11.1], "log10_prefactor": 15.7}, {"step": "NH3* → NH2* + H*", "values": "as above"}], "CH3*": [{"step": "CH3* → CH2* + H*", "values": "as above"}, {"step": "CH3* → CH3(g)", "rev-vdW-DF2": [2.48, 2.48, -10.1, -5.7, -2.7], "r²SCAN+rVV10": [2.57, 2.57, -11.0, -6.5, -3.3], "optB88-vdW": [2.55, 2.55, -10.9, -6.4, -3.2], "RPBE": [2.18, 2.18, -6.9, -3.1, -0.4], "log10_prefactor": 16.1}], "(Cp)*": [{"step": "(Cp)* → cyclo[CCHCHCHCH]* + H*", "rev-vdW-DF2": [0.37, 1.6, -3.6, -0.8, 1.1], "r²SCAN+rVV10": [0.07, 1.48, -2.3, 0.2, 2.0], "optB88-vdW": [0.23, 1.56, -3.1, -0.5, 1.4], "RPBE": [0.3, 1.57, -3.2, -0.5, 1.3], "bonds_at_the_saddle": "C–H 1.68 Å", "log10_prefactor": 13.2}]}, "the_precursor_alone": {"about": "One dose and purge of the precursor on the clean face at 400 °C, in rev-vdW-DF2's simulation.", "gases_given_off_less_taken_up_per_nm2": {"Hf(CH3)2Cp2(g)": -1.4, "H2(g)": 1.0, "C2H4(g)": 0.21, "C2H2(g)": 0.0052}, "left_on_each_nm2": {"Hf(cyclo[CCHCHCHCH])(CH3)2(Cp)*": 1.2, "Hf(cyclo[CCHCHCHCH])(Cp)*": 0.14, "cyclo[CCHCHCHCH]*": 0.11, "Hf(cyclo[CCHCHCHCH])*": 0.08}, "one_of_its_routes": "Hf(CH3)2Cp2(g) → Hf(cyclo[CCHCHCHCH])(CH3)2(Cp)* + 1/2 H2(g)", "steps": [{"step": "Hf(CH3)2Cp2(g) → Hf(CH3)2Cp2*", "values": "as above"}, {"step": "Hf(CH3)2Cp2* → Hf(cyclo[CCHCHCHCH])(CH3)2(Cp)* + H*", "values": "as above"}, {"step": "2 H* → H2*", "times": "1/2", "values": "as above"}, {"step": "H2* → H2(g)", "times": "1/2", "values": "as above"}]}, "by_thermodynamics": {"about": "Each reactant's most favourable overall reaction by itself or with the film, whatever its rate, among the calculated solids and this network's gases, by rev-vdW-DF2's free energy at 300 °C.", "Hf(CH3)2Cp2": {"reaction": "Hf(CH3)2Cp2(g) → HfC(s) + 7 C(s) + 4 CH4(g)", "electronic energy, and free energy at 200, 300 and 400 °C with each gas at 1 bar, in eV": {"rev-vdW-DF2": [-5.09, -6.79, -7.11, -7.41], "r²SCAN+rVV10": [-5.17, -6.86, -7.19, -7.49], "optB88-vdW": [-5.1, -6.8, -7.12, -7.43], "RPBE": [-4.22, -5.92, -6.24, -6.54]}, "agreement": "The functionals agree on the sign at 300 °C, where they differ by up to 0.95 eV, or 14% of its mean size."}, "H2": "none", "NH3": {"reaction": "3 HfN(s) + NH3(g) → Hf3N4(s) + 3/2 H2(g)", "electronic energy, and free energy at 200, 300 and 400 °C with each gas at 1 bar, in eV": {"rev-vdW-DF2": [-0.07, -0.45, -0.47, -0.5], "r²SCAN+rVV10": [-0.35, -0.73, -0.75, -0.77], "optB88-vdW": [-0.27, -0.65, -0.67, -0.69], "RPBE": [0.44, 0.06, 0.04, 0.02]}, "agreement": "The functionals disagree on the sign at 300 °C, where they differ by up to 0.79 eV, or 164% of its mean size."}}, "decomposition_in_the_gas": {"method": "Single points in Gaussian bases in our DFT code, on PBE0-D3(BJ) structures, for the single steps that a search with the learned potential OrbMol-v2 found likeliest. Saddles have transition-state theory's rates, and bonds that break without one a ceiling, from rejoining at every collision. The rates are for 10 Pa of the vapour in 100 Pa of N2, and are forward ones alone, so less is lost where the products rejoin. Surfaces, chains and routes of several steps aren't counted, and can be far faster. Against 5 measured rates of silanes' and aluminium alkyls' eliminations at high pressure, the rates were off by a mean factor of 18.1 in ωB97M-V, 19.8 in PBE0-D3(BJ) and 86.0 in r²SCAN-D4. As free-energy barriers, in ωB97M-V, 8 differences between them of over 0.2 eV (0.68 on average) were 29% off, and 100% had the right sign. So ωB97M-V missed our pass mark (tenfold, with differences under 50% off and 85% right in sign). No transition metal's rate was checked, nor the slowing at low pressure. These rates aren't in the simulation.", "Hf(CH3)2Cp2": {"fastest_at_400_°C": "Hf(CH3)2Cp2 → Hf(CH2)Cp2 + CH4", "doubts": ["Some of these results are doubtful; see the notes after them."], "log10 of the calculated channels' forward rate per second at 200, 300 and 400 °C": {"ωB97M-V": [-8.7, -5.0, -2.4], "PBE0-D3(BJ)": [-6.5, -3.2, -0.9], "r²SCAN-D4": [-5.9, -2.7, -0.5], "ωB97M(2)": [-7.1, -3.7, -1.3]}, "notes_on_the_results": {"doubts": ["The total lacks Hf(CH3)2Cp2 → HfCp2 + C2H6, which has no rate but may be faster."]}}, "H2": {"fastest_at_400_°C": "H2 → 2 H", "log10 of a ceiling on the calculated channels' forward rate per second at 200, 300 and 400 °C": {"ωB97M-V": [-39.8, -31.6, -25.8], "PBE0-D3(BJ)": [-38.0, -30.1, -24.5], "r²SCAN-D4": [-39.4, -31.3, -25.6], "ωB97M(2)": [-39.8, -31.6, -25.8], "CCSD(T)": [-40.2, -31.9, -26.1]}}, "NH3": {"fastest_at_400_°C": "NH3 → NH2 + H", "log10 of a ceiling on the calculated channels' forward rate per second at 200, 300 and 400 °C": {"ωB97M-V": [-38.2, -29.6, -23.6], "PBE0-D3(BJ)": [-36.8, -28.6, -22.7], "r²SCAN-D4": [-36.3, -28.1, -22.3], "ωB97M(2)": [-38.4, -29.8, -23.8], "CCSD(T)": [-37.9, -29.4, -23.5]}}}}, "simulated_growth": {"about": "Simulated every 25 °C. Growth is the metal's atoms a nm² in the last cycle, and counts from 0.15. It's unlimited, as in chemical vapour deposition, if it's over 30 or if a dose of the precursor by itself still deposits over a quarter as much after 200 to 1,900 s of it, on the shared steps, which lack any traps or routes that this cycle's add. That deposit may then still be changing, by tenfold or more. What one reactant deposits otherwise is named at about that share, and etching is a net loss of the metal. Such rates assume an endless supply of gas. Self-limited growth needn't be saturated, since the cycle may clear the residues that stop a reactant by itself. A window is where growth is self-limited, the metal's share of the deposit is within 9 at.% of the film's, the precursor doesn't go on depositing with its residues, and no foreign solid is named. One is named only if it's favoured at the end of every dose (in unlimited growth, of the precursor's), among the elements and the incomplete set of compounds, nearly all binary, that were calculated. The face also has to hold over one atom a nm² of each of its foreign elements, even if only in whole ligands, so a solid may be favoured within a window too. Of several, the one that gains most for each of its atoms is named, though another may be more stable. Here a deposit with over 7 N for 6 Hf is off the film's composition too, since Hf3N4 would otherwise count as HfN. Wherever growth passed those tests as self-limited, up to five cycles were also run with the precursor's dose 100 times as long, and likewise with that of any co-reactant with Al or Zn. The precursor's part of a deposit is its metal, and that co-reactant's is all the rest. Unless that part was then under 4.5 atoms a nm², or under 7.5 times the usual growth, whole runs followed with the dose 10 and 100 times as long, and one that swings gives its mean. A rise from one length to the next is steep if each usual dose's length adds over 0.15 atoms a nm², and over a quarter of the usual growth. Growth doesn't count as self-limited where that part passes 45 atoms a nm² (80 for the precursor on a metal, with a co-reactant of Si or B, or with one of Al or Zn where the precursor alone deposits under 0.15) with or after a steep rise, even if it then levels off. Where the hundredfold dose gave under 45, but over 13.5 and over 22.5 times the usual growth, a dose 1,000 times as long was run too, which counts only if its own rise is steep. All those runs start from the clean face, which a longer dose can poison sooner, so a rise can be missed. The amounts are given up to 400 °C, and not for the further runs. All four functionals put every checked deposition from a halide, a carbonyl or RuO4 too far uphill, by about half of its enthalpy's mean size, so a lack of growth, or etching, may be false even where they agree.", "doubt": "On a nitride the model has only some of the states through which a real cycle may run, and the metal has to lose its halogens and organic ligands before it joins the film. That can decide the outcome, so a lack of growth may be false. In rev-vdW-DF2 a deposit of another composition grows at 525 to 650 °C, which doesn't count as the film. At 525 °C the solids gain 1.3 N for each Hf. Any metal from the precursor by itself grows at this compound face's rates, though it would soon cover the face, so such growth may be false. The precursor's carbon has no sink in the model's main runs, so any that stays shuts the face, and limits the growth by assumption. A lack of deposition by the precursor alone, or a window's upper end, is therefore no sign that it's stable. In the other limit, if its carbon can also become graphite with no barrier, which may be too easy, the precursor alone first goes on depositing at 550 °C in rev-vdW-DF2. Only bare C atoms and chains become graphite, so any other fragments can jam the face, and delay that by over 100 K.", "rev-vdW-DF2": {"outcomes": {"50 to 100 °C": "no growth of HfN", "125 to 500 °C": "no growth of HfN, with solid C favoured", "525 to 550 °C": "self-limited growth, off the film's composition, with solid C favoured", "575 °C": "self-limited growth, off the film's composition, with solid C favoured; a dose converts or removes nearly all of the main solid within reach, so the amounts may depend on that assumed depth", "600 °C": "self-limited growth, off the film's composition; a dose converts or removes nearly all of the main solid within reach, so the amounts may depend on that assumed depth", "625 °C": "self-limited growth, off the film's composition; a dose converts or removes nearly all of the main solid within reach, so the amounts may depend on that assumed depth; the precursor by itself deposits more if its residues can form HfC", "650 °C": "unlimited growth, off the film's composition, with solid C favoured; a dose converts or removes nearly all of the main solid within reach, so the amounts may depend on that assumed depth; the precursor by itself deposits more if its residues can form HfC"}, "°C": [100, 150, 200, 250, 300, 350, 400], "Hf in a cycle": [0, 0, 0, 0, 0, 0, 0], "N in a cycle": [0.023, 0, 0, 0, 0, 0, 0], "Hf from the precursor alone, with no sink for its carbon": [0, 0, 0, 0, 0, 0, 0], "Hf from the precursor alone, if its residues can form solids, and its carbon graphite, with no barrier": [0, 0, 0, 0, 0, 0, 0], "C left in broken ligands by its first dose": [7.1, 7.0, 7.0, 6.9, 6.9, 7.1, 7.7], "at_400_°C_where_the_cycles_give_no_growth": {"left_on_each_nm2": {"Hf(cyclo[CCHCHCHCH])(CH3)2(Cp)*": 1.4}, "most_limiting_step": "Hf(cyclo[CCHCHCHCH])(CH3)2(Cp)* → Hf(CH3)2(Cp)* + cyclo[CCHCHCHCH]*, in the dose and purge of H2. Its barrier on the bare face is 2.39 eV. Made ten times faster both ways, it raises the growth a few cycles later from 0.00077 to 0.0061, the most of 48 tried that pile up no residue. Over the last 20 of 200 more cycles the mean growth is 0.0064 with that haste, and 0.00077 without."}}, "r²SCAN+rVV10": {"outcomes": {"50 to 150 °C": "no growth of HfN", "175 to 350 °C": "no growth of HfN, with solid C favoured", "375 to 400 °C": "no growth of HfN", "425 to 550 °C": "no growth of HfN, with solid C favoured", "575 to 600 °C": "self-limited growth, off the film's composition, with solid C favoured", "625 °C": "self-limited growth, off the film's composition, with solid C favoured; a dose converts or removes nearly all of the main solid within reach, so the amounts may depend on that assumed depth", "650 °C": "self-limited growth, off the film's composition; a dose converts or removes nearly all of the main solid within reach, so the amounts may depend on that assumed depth"}, "°C": [100, 150, 200, 250, 300, 350, 400], "Hf in a cycle": [0, 0, 0, 0, 0, 0, 0], "N in a cycle": [0, 0, 0, 0, 0, 0, 0], "Hf from the precursor alone, with no sink for its carbon": [0, 0, 0, 0, 0, 0, 0], "Hf from the precursor alone, if its residues can form solids, and its carbon graphite, with no barrier": [0, 0, 0, 0, 0, 0, 0], "C left in broken ligands by its first dose": [7.1, 7.1, 7.1, 7.1, 7.1, 7.3, 7.5], "at_400_°C_where_the_cycles_give_no_growth": {"left_on_each_nm2": {"NH*": 1.5, "Hf(cyclo[CCHCHCHCH])(CH3)2(Cp)*": 1.4, "NH2*": 0.12, "H*": 0.061}, "most_limiting_step": "Hf(CH3)2Cp2* → Hf(CH3)Cp2* + CH3*, in the dose and purge of Hf(CH3)2Cp2. Its barrier on the bare face is 0.60 eV. Made ten times faster both ways, it raises the growth a few cycles later from 0.00022 to 0.0018, the most of 47 tried that pile up no residue. Over the last 20 of 200 more cycles the mean growth is 0.002 with that haste, and 0.00022 without."}}, "optB88-vdW": {"outcomes": {"50 to 125 °C": "no growth of HfN", "150 to 475 °C": "no growth of HfN, with solid C favoured", "500 to 550 °C": "self-limited growth, off the film's composition, with solid C favoured", "575 °C": "self-limited growth, off the film's composition, with solid C favoured; a dose converts or removes nearly all of the main solid within reach, so the amounts may depend on that assumed depth", "600 to 650 °C": "self-limited growth, off the film's composition; a dose converts or removes nearly all of the main solid within reach, so the amounts may depend on that assumed depth"}, "°C": [100, 150, 200, 250, 300, 350, 400], "Hf in a cycle": [0, 0, 0, 0, 0, 0, 0], "N in a cycle": [0.0084, 0, 0, 0, 0, 0, 0], "Hf from the precursor alone, with no sink for its carbon": [0, 0, 0, 0, 0, 0, 0], "Hf from the precursor alone, if its residues can form solids, and its carbon graphite, with no barrier": [0, 0, 0, 0, 0, 0, 0.0071], "C left in broken ligands by its first dose": [7.0, 6.9, 6.8, 6.7, 6.8, 7.6, 8.1], "at_400_°C_where_the_cycles_give_no_growth": {"left_on_each_nm2": {"Hf(cyclo[CCHCHCHCH])(CH3)2(Cp)*": 1.3, "cyclo[CCHCHCHCH]*": 0.2, "NH*": 0.089}, "most_limiting_step": "Hf(cyclo[CCHCHCHCH])(CH3)2(Cp)* → Hf(CH3)2(Cp)* + cyclo[CCHCHCHCH]*, in the dose and purge of H2. Its barrier on the bare face is 2.37 eV. Made ten times faster both ways, it raises the growth a few cycles later from 0.0019 to 0.0088, the most of 2 tried that pile up no residue. Over the last 20 of 200 more cycles the mean growth is 0.0075 with that haste, and 0.0014 without."}}, "RPBE": {"outcomes": {"50 to 450 °C": "no growth of HfN", "475 to 650 °C": "no growth of HfN; a dose converts or removes nearly all of the main solid within reach, so the amounts may depend on that assumed depth"}, "°C": [100, 150, 200, 250, 300, 350, 400], "Hf in a cycle": [0, 0, 0, 0, 0, 0, 0], "N in a cycle": [0, 0.018, 0, 0, 0, 0, 0], "Hf from the precursor alone, with no sink for its carbon": [0, 0, 0, 0, 0, 0, 0], "Hf from the precursor alone, if its residues can form solids, and its carbon graphite, with no barrier": [0, 0, 0, 0, 0, 0, 0], "C left in broken ligands by its first dose": [0, 0, 0, 0, 0, 0, 0], "at_400_°C_where_the_cycles_give_no_growth": {"left_on_each_nm2": {"NH*": 0.51}}}, "rev-vdW-DF2, if every adsorbate crowds every other": {"50 to 225 °C": "no growth of HfN", "250 to 350 °C": "no growth of HfN, with solid C favoured", "375 to 400 °C": "self-limited growth, off the film's composition, with solid C favoured", "425 to 475 °C": "self-limited growth, off the film's composition", "500 to 575 °C": "self-limited growth, off the film's composition, with solid C favoured", "600 °C": "self-limited growth, off the film's composition; a dose converts or removes nearly all of the main solid within reach, so the amounts may depend on that assumed depth; the precursor by itself deposits more if its residues can form HfC", "625 to 650 °C": "unlimited growth, off the film's composition, with solid C favoured; a dose converts or removes nearly all of the main solid within reach, so the amounts may depend on that assumed depth; the precursor by itself deposits more if its residues can form HfC"}}, "one_simulated_cycle": {"about": "Cycle 13 of rev-vdW-DF2's simulation at 525 °C, on each nm². Only the largest amounts are given.", "doses": [{"dose": "Hf(CH3)2Cp2", "gases_given_off_less_taken_up": {"H2(g)": 0.55, "Hf(CH3)2Cp2(g)": -0.35, "C2H2(g)": 0.084, "C2H4(g)": 0.013, "HCN(g)": 0.0059}, "left_after_its_purge": {"Hf(cyclo[CCHCHCHCH])(CH3)2(Cp)*": 1.1, "cyclo[CCHCHCHCH]*": 0.44, "C2*": 0.12}, "change_in_solids": {"HfN(s)": 0.56, "Hf3N4(s)": -0.14}}, {"dose": "H2", "gases_given_off_less_taken_up": {"H2(g)": -2.0, "NH3(g)": 1.1, "CpH(g)": 0.4, "C2H2(g)": 0.13, "CH4(g)": 0.083, "CH3(g)": 0.08, "C2H4(g)": 0.026}, "left_after_its_purge": {"Hf(cyclo[CCHCHCHCH])(CH3)2(Cp)*": 0.97, "cyclo[CCHCHCHCH]*": 0.22, "C2*": 0.066}, "change_in_solids": {"HfN(s)": 3.6, "Hf3N4(s)": -1.2}}, {"dose": "NH3", "gases_given_off_less_taken_up": {"H2(g)": 7400, "NH3(g)": -5000, "N2(g)": 2500, "CpH(g)": 0.19, "CH4(g)": 0.076, "C2H4(g)": 0.061, "CH3(g)": 0.051}, "left_after_its_purge": {"Hf(cyclo[CCHCHCHCH])(CH3)2(Cp)*": 0.87, "cyclo[CCHCHCHCH]*": 0.18, "C2*": 0.064}, "change_in_solids": {"HfN(s)": -4.1, "Hf3N4(s)": 1.4}}]}, "simulated_window_up_to_400_°C": {"rev-vdW-DF2": "none", "r²SCAN+rVV10": "none", "optB88-vdW": "none", "RPBE": "none", "agreement": "No functional has one.", "rev-vdW-DF2, if every adsorbate crowds every other": "none"}}